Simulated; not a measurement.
{"formula": "SrCaLa2Rh", "space_group": "P4/mmm", "property": "relaxed structure and formation energy", "method": {"name": "r²SCAN", "program": "dft", "known_error": "On alloys and other crystals with few anions or none in our tests, it missed measured formation enthalpies by 0.05 eV per atom and volumes by 1.5% on average. Its competing phases and elements may have used any of our builds. Put on one zero, their energies agreed within 0.13 meV per atom in nine of ten, but about one magnetic run in fifty ended in another state."}, "notes": ["A learned potential took the relaxation's first steps, and DFT finished it. No distortion of lower symmetry was looked for, except any that an order of spins or orbitals brings, so the crystal may be unstable against one.", "The hull is built from a list of measured and predicted phases of these elements, in the same method. Most of those were relaxed by a learned potential and then loosely by DFT, which in a few left the potential's cell as it was.", "In our tests the cohesive energies of 22 transition metals missed by 0.4 eV per atom on average, and a compound carries its elements' errors in proportion.", "The states at the Fermi level are averaged over about 0.1 eV.", "Our list of phases has no other structure of this formula, so none was compared."], "structure": {"cell": {"a": 5.618, "c": 6.012}, "sites": [["Sr", "1a", 0, 0, 0], ["Ca", "1c", 0.5, 0.5, 0], ["La", "2e", 0, 0.5, 0.5], ["Rh", "1d", 0.5, 0.5, 0.5]], "relaxed_in": "r²SCAN", "before_relaxation": {"source": "a calculated one from the Alexandria database", "space_group": "P4/mmm", "cell": {"a": 5.639, "c": 5.959}, "sites": [["Sr", "1a", 0, 0, 0], ["Ca", "1c", 0.5, 0.5, 0], ["La", "2e", 0, 0.5, 0.5], ["Rh", "1d", 0.5, 0.5, 0.5]]}}, "values": {"formation_energy_eV_per_atom": -0.322, "energy_above_hull_meV_per_atom": 50, "cohesive_energy_eV_per_atom": 3.76, "band_gap_eV": 0.0, "states_at_fermi_level_per_eV_per_atom": 0.76, "unenhanced_sommerfeld_coefficient_mJ_per_K2_per_mol_of_atoms": 1.8, "density_g_per_cm3": 4.45, "volume_Å3_per_atom": 37.94, "magnetic_order": "none", "dimensions_of_bonding": 3, "is_polar": false, "nearest_neighbours_Å": {"La–Rh": 2.81, "Ca–Rh": 3.01, "Sr–Ca": 3.97}, "neighbours": {"Sr": "4 Ca at 3.97 Å and 8 La at 4.11 Å [cuboctahedron]", "Ca": "2 Rh at 3.01 Å (180° apart) and 4 Sr at 3.97 Å", "La": "2 Rh at 2.81 Å (180° apart), 4 La at 3.97 Å, 4 Sr at 4.11 Å and 4 Ca at 4.11 Å", "Rh": "4 La at 2.81 Å and 2 Ca at 3.01 Å"}, "lowest_mixture_of_other_formulas": [{"formula": "La7Rh3", "space_group": "P6_3mc", "share_of_atoms": 0.333, "formation_energy_eV_per_atom": -0.572, "structure_is_from": "the Materials Project"}, {"formula": "Sr2Ca", "space_group": "P-3m1", "share_of_atoms": 0.3, "formation_energy_eV_per_atom": -0.01, "structure_is_from": "our own calculations"}, {"formula": "La5Rh3", "space_group": "P-1", "share_of_atoms": 0.267, "formation_energy_eV_per_atom": -0.67, "structure_is_from": "Alexandria"}, {"formula": "Ca", "share_of_atoms": 0.1}], "energy_above_that_mixture_meV_per_atom": 50}, "notes_on_the_results": {"notes": ["The formation energy is relative to fcc Sr (ferromagnetic in r²SCAN, unlike the real metal; the moments lower that metal by about 8 meV per Sr atom), fcc Ca, double hcp La and fcc Rh.", "No lower state came from starting with parallel or opposed spins."]}, "run_times": {"relaxation_and_ground_state": ["The learned potential PET-MAD, first guess at the structure, which DFT may not use (5 atoms): 13 s on 4 vCPUs (AMD EPYC).", "r²SCAN single point, 11 runs: from 6 s (5 atoms, 192 k-points, light settings) to 30 s (10 atoms, 5×5×5 k-mesh, spin-polarised, light settings) on 4 vCPUs (AMD EPYC), summing to 2.6 min.", "r²SCAN relaxation (5 atoms, 200 k-points, 5 steps): 14 s on 4 vCPUs (AMD EPYC).", "r²SCAN relaxation (5 atoms, 490 k-points, 4 steps): 10 s on 16 vCPUs (AMD EPYC).", "r²SCAN single point with band energies (5 atoms, 250 k-points, bands at 138 k-points): 15 s on 4 vCPUs (AMD EPYC).", "Together these used 16 vCPU-minutes."]}}